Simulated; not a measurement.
{"formula": "ZnScRhO4", "space_group": "Imma", "property": "surface energy and band edges", "of": {"face": "(0 0 1)", "terminations": ["Zn, with Sc2O4 at 0.98 Å beneath it as cut", "Rh2O4, with Zn at 1.12 Å beneath it as cut"]}, "method": {"name": "r²SCAN on a slab", "program": "dft"}, "notes": ["The cut breaks 5.3 Rh–O (2.07 Å), 5.3 Sc–O (2.12 Å) and 5.3 Zn–O (2.02 Å) bonds per nm², for the two new faces together.", "The slab's two sides differ, so its energy and stress are their means, and any pair of numbers is in the order of the terminations.", "The slab is bare and stoichiometric. A learned potential (PET-OMat) chose its cut.", "The remaining notes are on the crystal's structure and ground state.", "The gap of an oxide of Zn, Cd, In or tetravalent Sn in r²SCAN is often half the real one."], "caution": "Some of these results are doubtful; see the notes after them.", "values": {"mean_surface_energy_J_per_m2": null, "ionisation_energy_eV": null, "electron_affinity_eV": null}, "structure": {"cell": {"a": 6.128, "b": 6.156, "c": 8.406}, "sites": [["Zn", "4e", 0, 0.25, 0.6168], ["Sc", "4a", 0, 0, 0], ["Rh", "4c", 0.25, 0.25, 0.25], ["O", "8h", 0, 0.0238, 0.2514], ["O", "8i", 0.2301, 0.25, 0.0042]], "relaxed_in": "r²SCAN", "starting_structure": "a calculated one from the Alexandria database", "slab": {"atoms": 70, "thickness_A": 21.0, "surface_cell": {"a": 6.13, "b": 6.16, "gamma": 90.0}}}, "ground_state": {"method": "r²SCAN", "program": "dft", "energy_above_hull_meV_per_atom": 5, "magnetic_order": "none"}, "notes_on_the_results": {"notes": ["As cut, the slab has an electric field inside, from a polar cut or from charge that passes between its sides, and it wasn't relaxed. Another termination of this face needn't have one. Such a field tilts a slab's levels, and makes its energy depend on its thickness. So its figures are unreliable, and none is given as a value."], "on_the_method": {"known_error": "None applies, since it gives no value."}}, "run_times": {"this_property": ["The learned potential PET-OMat, first guess at the structure, which DFT may not use (14 atoms): 13 s on 4 vCPUs (AMD EPYC).", "The learned potential PET-OMat, screening and relaxations of candidate slabs, 3 runs (at most 128 atoms): from 2.0 min (1 face) to 9.3 min (12 faces) on 16 vCPUs (Intel Xeon), summing to 14 min.", "r²SCAN single point, 19 runs: from 22 s (28 atoms, 105 k-points) to 17 min (140 atoms, 49 k-points, cell with vacuum) on 16 vCPUs (Intel Xeon), summing to 48 min.", "r²SCAN single point, 5 runs: from 15 s (14 atoms, 96 k-points) to 46 s (42 atoms, 9 k-points, cell with vacuum) on 4 vCPUs (Intel Xeon), summing to 2.3 min.", "r²SCAN relaxation in a fixed cell, 6 runs (cell with vacuum): from 29 s (42 atoms, 9 k-points, 7 steps) to 3.2 min (140 atoms, 12 k-points, 5 steps) on 16 vCPUs (Intel Xeon), summing to 10 min.", "r²SCAN single point with band energies, 3 runs (cell with vacuum): from 2.6 min (70 atoms, 25 k-points, bands at 20 k-points) to 5.9 min (140 atoms, 16 k-points, bands at 16 k-points) on 16 vCPUs (Intel Xeon), summing to 12 min.", "r²SCAN single point with band energies, 2 runs (14 atoms, bands at 1 k-point): 8 s (48 k-points) and 13 s (108 k-points) on 4 vCPUs (Intel Xeon).", "HSE06 single point with band energies (14 atoms, 108 k-points, bands at 1 k-point): 16 s on 16 vCPUs (Intel Xeon).", "HSE06 single point, 3 runs (cell with vacuum): from 2.3 min (42 atoms, 9 k-points) to 7.2 min (84 atoms, 6 k-points) on 16 vCPUs (Intel Xeon), summing to 13 min.", "Together these used 26 vCPU-hours.", "These runs were for 6 cuts of its faces together."]}}